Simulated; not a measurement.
{"formula": "CsNaTe", "space_group": "P4/nmm", "property": "point defect", "of": {"defect": "interstitial H"}, "method": {"name": "DD-RSH-CAM supercell at one k-point, with the atoms held where r²SCAN+rVV10 left them after a search in PBEsol, and corrected for its size", "program": "VASP 6.6.1, with our DFT code for the band gap and the permittivities, and pydefect 0.10.1 for the correction", "known_error": "Hydrogen's levels were 0.13 eV from measured ones on average in eight semiconductors."}, "notes": ["Charges from +1 to −1 were calculated, in a supercell of 48 atoms whose images lie 13.6 Å apart. There, at one mean-value k-point, away from Γ, VASP relaxed ten defect structures with PBEsol, and then, with r²SCAN+rVV10, the best at each charge that the defect held. A relaxation stops, often at its first step in the second functional, once it is predicted to gain under 4 meV more in the first or 8 meV in the second, and that gain is counted. One that runs out of steps may have up to 50 meV left. The size correction (after Kumagai and Oba) uses a static permittivity of 7.3 to 7.6 by axis.", "Only its likeliest places were calculated, so a lower one may have been missed. Only the nearest neighbours are listed, so longer bonds may be left out.", "The remaining notes are on the crystal's structure and ground state.", "The gap in r²SCAN+rVV10 is typically 20 to 30% too narrow, by our tests.", "With spin–orbit coupling a gap in r²SCAN+rVV10 is usually too narrow, so it needn't be nearer the real one than the gap without."], "caution": "The crystal's structure or ground state is in some doubt; see the notes after the results.", "structure": {"origin_choice": 2, "cell": {"a": 5.278, "c": 8.508}, "sites": [["Cs", "2c", 0.25, 0.25, 0.3449], ["Na", "2a", 0.75, 0.25, 0], ["Te", "2c", 0.25, 0.25, 0.7998]], "relaxed_in": "r²SCAN+rVV10", "starting_structure": "a calculated one from the Materials Project"}, "values": {"host_band_gap_eV": 3.82, "stable_charges": [1, -1], "transition_levels": [{"charges": "+1/-1", "above_valence_band_eV": 2.05, "below_conduction_band_eV": 1.77}]}, "ground_state": {"method": "r²SCAN+rVV10", "program": "our DFT code", "energy_above_hull_meV_per_atom": 0, "magnetic_order": "none"}, "notes_on_the_results": {"notes": ["VASP then ran DD-RSH-CAM on three of the defect's structures and on the perfect cell, with the atoms held. Those are the states that were stable in r²SCAN or might become so, and the hybrid hasn't tested any other charge. The valence-band top is the perfect cell's highest level, moved by r²SCAN's step from its k-point to the true top, and the gap of 3.8 eV is DD-RSH-CAM's by our DFT code. These values leave out spin–orbit coupling, which narrows the ground state's gap by 0.25 eV. DD-RSH-CAM's share of exact exchange falls from 100% at short range to 25% at long range, which is the inverse of the crystal's electronic permittivity, and is half way between at 0.4 Å.", "As the Fermi level rises through the gap, the defect's charge goes from +1 to −1. (+1/−1) lies 2.05 eV above the valence-band top and 1.77 eV below the conduction-band bottom. It takes more than one electron at once (negative U), and there the charge 0 lies 0.47 eV higher.", "Counting from the valence-band top, the study from r²SCAN+rVV10's energies, in HSE06's gap of 2.9 eV, has (+1/−1) at 1.48 eV. That puts (+1/−1) 1.42 eV below HSE06's conduction-band bottom.", "At a charge of +1, it has 1 Te at 1.71 Å. At a charge of −1, it has 4 Cs at 2.76 to 2.81 Å.", "The remaining notes are on the crystal's structure and ground state.", "Learned potentials relaxed some other structures of this formula and put them higher, and DFT didn't calculate them, so one may still be lower."]}, "run_times": {"this_property": ["Our DFT code, r²SCAN DFPT permittivity and Born charges with their ground state (6 atoms, 64 k-points, further k-points of its own for the field's response): 21 s on 4 vCPUs (AMD EPYC).", "Our DFT code, RPA@r²SCAN dielectric matrix at one q-point with its ground state (6 atoms, 4 k-points, 989 empty bands, 150 eV screening cutoff): 14 s on 16 vCPUs (AMD EPYC).", "Our DFT code, DD-RSH-CAM single point (6 atoms, 75 k-points): 18 s on 16 vCPUs (AMD EPYC).", "Our DFT code, DD-RSH-CAM's screened stand-in single point with band energies (6 atoms, 75 k-points, bands at 2 k-points): 43 s on 16 vCPUs (Intel Xeon).", "Our DFT code, r²SCAN single point, 2 runs (6 atoms): 7 s (36 k-points) and 8 s (150 k-points) on 4 vCPUs (AMD EPYC).", "Our DFT code, r²SCAN single point with band energies, 2 runs (6 atoms, 36 k-points): 8 s (bands at 12 k-points) and 12 s (bands at 46 k-points) on 4 vCPUs (AMD EPYC).", "Our DFT code, HSE06 single point with band energies (6 atoms, 75 k-points, bands at 2 k-points): 43 s on 16 vCPUs (Intel Xeon).", "Our DFT code, r²SCAN single point with band energies (6 atoms, 72 k-points, bands at 4 k-points): 13 s on 4 vCPUs (Intel Xeon).", "Our DFT code, r²SCAN DFPT Γ-point phonons, permittivity and Born charges with their ground state (6 atoms, 64 k-points, further k-points of its own for the field's response): 15 s on 16 vCPUs (AMD EPYC).", "pydefect, finite-size charge corrections, 12 runs: 2 to 3 s each on 4 vCPUs, summing to 31 s.", "Its runs, timed or not, include those on the perfect crystal, and the semilocal search for the defect's structures."]}}